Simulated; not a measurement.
{"formula": "W4Ir5Ga", "space_group": "P4/mmm", "property": "Mössbauer parameters", "of": {"nucleus": "193Ir"}, "method": {"name": "r²SCAN", "program": "dft", "known_error": "These runs use's own PAW data, which differ from the ground state's."}, "notes": ["Spin–orbit coupling is left out, which can move the gradients at and beside W and Ir. In our tests it moved some heavy elements' by next to nothing, and Bi's in Bi₂Se₃ by over half."], "values": {"sites": {"Ir1": {"isomer_shift_mm_per_s": 0.72, "quadrupole_splitting_mm_per_s": -1.13, "Vzz_1e21_V_per_m2": -7.31, "asymmetry": 0, "Vzz_axis": "along c"}, "Ir2": {"isomer_shift_mm_per_s": 0.75, "quadrupole_splitting_mm_per_s": -0.93, "Vzz_1e21_V_per_m2": -6.01, "asymmetry": 0, "Vzz_axis": "along c"}, "Ir3": {"isomer_shift_mm_per_s": 0.23, "quadrupole_splitting_mm_per_s": 2.58, "Vzz_1e21_V_per_m2": 16.8, "asymmetry": 0, "Vzz_axis": "along c"}}, "mean_isomer_shift_mm_per_s": 0.54}, "structure": {"cell": {"a": 2.782, "c": 18.961}, "sites": [["W", "2g", 0, 0, 0.1026], ["W", "2g", 0, 0, 0.3074], ["Ir", "1c", 0.5, 0.5, 0], ["Ir", "2h", 0.5, 0.5, 0.2049], ["Ir", "2h", 0.5, 0.5, 0.4067], ["Ga", "1b", 0, 0, 0.5]], "relaxed_in": "r²SCAN", "starting_structure": "a calculated one from the Alexandria database"}, "ground_state": {"method": "r²SCAN", "program": "dft", "energy_above_hull_meV_per_atom": 13, "magnetic_order": "none"}, "notes_on_the_results": {"notes": ["The parameters are for atoms at rest. Velocities are for the γ ray of 73 keV. The splitting has the sign of eQVzz, for the ground level's tabulated quadrupole moment Q of +751 mb (Stone, IAEA, INDC(NDS)-0833, 2021). A site's number counts its element's sites in the structure's order.", "By Löwdin's projections in the DFT code, Ir1's d orbitals hold 7.87 electrons, and dxy + dx²−y² − (dxz + dyz)/2 − dz² is +0.01, with z along the axis of Vzz; Ir2's d orbitals hold 7.87 electrons, and dxy + dx²−y² − (dxz + dyz)/2 − dz² is +0.03, with z along the axis of Vzz; Ir3's d orbitals hold 8.01 electrons, and dxy + dx²−y² − (dxz + dyz)/2 − dz² is −0.02, with z along the axis of Vzz. These counts move charge from anions to cations, so they compare only between sites with like neighbours, and to about 0.03 electron. A positive imbalance makes Vzz more positive, but uneven p orbitals, which aren't counted, often outweigh it.", "The isomer shift is against Ir metal, from the density at the nucleus by a straight line that is fitted to the measured shifts of 7 sites. So few sites make the known error itself unsure, and five of them are complex ions, which we calculated in salts of our own choice."]}, "run_times": {"this_property": ["r²SCAN single point with electric field gradients (10 atoms, 2,646 k-points): 3.5 min on 4 vCPUs (Intel Xeon).", "r²SCAN single point with electric field gradients on a coarser k-mesh as a check (10 atoms, 1,296 k-points): 51 s on 4 vCPUs (Intel Xeon).", "r²SCAN single point (10 atoms, 676 k-points): 37 s on 4 vCPUs (AMD EPYC).", "Together these used 20 vCPU-minutes."]}}